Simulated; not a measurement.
{"reaction": "[Zn(H₂O)₆]²⁺ + C₃H₆NO₂⁻ ⇌ [Zn(C₃H₆NO₂)(H₂O)₄]⁺ + 2 H₂O", "what": "Binding of C₃H₆NO₂⁻, to give Zn(II) with 1 × β-alaninate, at a net charge of +1", "ligand": {"name": "β-alaninate", "as_a_neutral_molecule": "C₃H₇NO₂", "SMILES_without_its_movable_protons,_and_with_its_donors_numbered": "[NH2:1]CCC([O-:2])=[O:3]"}, "about": "An equilibrium in water at 25 °C and infinite dilution, of the sort that decides what wet etches, cleans and polishes dissolve and keep in solution. A complex here has one central atom, and is given in its lowest form found, with whatever number of bound waters that has. Ions and ligands are crossed to fill series, so many of these species would really precipitate, polymerise or react further, or form too slowly to be seen, and none of that is considered.", "series": ["Binding of C₃H₆NO₂⁻, to give M(II) with 1 × β-alaninate, at a net charge of +1", "Binding of L, with a charge of −1, to give Zn(II) with 1 × L, at a net charge of +1", "Binding of C₃H₆NO₂⁻, to give Zn(II) with n × β-alaninate, at a net charge of +2 − n"], "method": {"solvent": "There are two models of the water, both inside a continuum. The fuller one gives each solute 12 explicit outer waters, beyond any that are bound to its centre. The other has no outer waters. The continuum has no hydrogen bonds, and hydrates small or highly charged ions too weakly, so without outer waters a reaction that neutralises charge is often too favourable by many powers of ten.", "structures": "The learned potential OrbMol-v2, with a cheap continuum and corrections from DFT, searched the number of bound waters, the donors, the protons' places, the shape and the conformation. The lowest forms were then relaxed in B3LYP-D4 by PySCF, in C-PCM water with SMD's radii, with def2-SVP on H to F, def2-TZVP on heavier atoms (less the main groups' f functions), and diffuse functions on N, chalcogens and halogens. They were ranked by their free energy in ωB97M-V, the main method, less 8 kJ/mol for each bound water, which is our estimate of its gain from outer waters. The lowest was given outer waters, as were any close second and any likely form with one or two more bound waters, which may last only among outer ones. The lowest of those was then taken, by that method and the potential's vibrations, or by DFT's own where those were in doubt. It's used in every method. The model with no outer waters uses the form from which that cluster was begun, which needn't be its own lowest. Except under its clusters, a species is described below as it is with no outer waters.", "outer_waters": "The learned potential searched about 250 arrangements of the outer waters on that form, and B3LYP-D4 relaxed the whole of the likeliest cluster in which the solute keeps its protons and ligands. Its vibrations are from one-sided differences of DFT's forces, less the potential's estimate of their anharmonic error. A solute X has the chemical potential of X(H₂O)₁₂, less that of (H₂O)₁₂ at a twelfth of the liquid's concentration. One minimum so stands for the liquid's many arrangements. Bound waters may come off as it relaxes, which leaves more than 12 outer ones, and those further ones are subtracted at water's own chemical potential. The solute's conformation isn't searched again among the waters, so it may keep an inner hydrogen bond that they would really open. A free ligand, or an ion with only water's ligands, usually has the mean of two or three independent searches. Any CCSD(T) value with outer waters is ωB97M-V's, plus what CCSD(T) changes in the reaction without them, in which each proton is for this counted as H₃O⁺ less H₂O. There is none if a species has another form among the waters.", "free_energies": "All methods share the terms for nuclear motion: a rigid rotor with B3LYP-D4's unscaled harmonic vibrations, from differences of its forces, with Grimme's free-rotor entropy for modes under about 100 cm⁻¹. Small imaginary wavenumbers, which waters' nearly free turns often give, count as real. The terms include the spin's multiplicity and the symmetry number, which for a complex and its clusters is that of its donors on the nearest ideal polyhedron, halved if it's chiral and its ligand isn't. A linear complex has the whole molecule's, if that is larger. Other forms, conformers and orbital degeneracy aren't counted. Solutes are at 1 mol/L, and water is the pure liquid.", "energies": "Final energies are single points by PySCF, in the def2-TZVPD basis with density fitting, in SMD's continuum of water at 25 °C, with SMD18's radii for Br and I and at least 2 Å for each metal. Elements past Kr have def2's scalar-relativistic core potentials, and there is no other relativity, no spin–orbit coupling and no counterpoise correction. The second continuum is C-PCM, with 1.2 times the van der Waals radii (1.32 Å for H, and at least 2.4 Å for metals) and no surface tensions. The values in a vacuum are on the same structures. There most ions with two or more negative charges don't bind their last electrons, which only the basis holds in. CCSD(T) is a composite estimate of its basis limit in a vacuum, with ωB97M-V's solvation energy added: Hartree–Fock in quadruple zeta, MP2's correlation extrapolated from triple and quadruple zeta (both by PySCF), and Psi4's DLPNO-CCSD(T) less its local MP2 in triple zeta, with its normal cut-offs, but for a tight one on pairs and looser ones on triples. The bases are jun-cc-pV(n+d)Z for H, B to F and Al to Cl, cc-pwCVnZ for the d block, and aug-cc-pwCVnZ less its highest diffuse shell for the heavier p block, with core potentials from Cu on. The d block's outer cores and the heavier p block's d shells are correlated, and other cores are frozen. On 14 small reactions of ours, the local approximation was 0.014 eV (0.6% of their mean size) from canonical CCSD(T) on average, and at most 0.04 eV (3%), and bound every complex a little too weakly. ωB97M-V was repeated in def2-QZVPPD, as a check of the basis. Psi4 repeated ωB97M-V as a second code, with PCMSolver's IEF-PCM on the same spheres, in the median of five tilings. It began from PySCF's orbitals in a small basis, and took from PySCF SMD's surface tensions and any core potentials' integrals.", "water": "With outer waters, a water molecule's chemical potential is the step from (H₂O)₁₂ to (H₂O)₁₃, by the means of about 16 searches of each. Without them, it's that of one molecule in the continuum, at 55.34 mol/L.", "properties": "Charges, spins and Wiberg's bond orders are of ωB97M-V's orbitals in SMD, in intrinsic atomic orbitals that are built on the free atoms' Hartree–Fock orbitals. The frontier levels are that calculation's too, where the lowest empty one is often a diffuse state, and the dipole is about the centre of mass.", "tests": "Of 464 species that were searched again with twice the starts, 13 came out over 14 kJ/mol lower with outer waters, which is 2.5 powers of ten in a constant, and 13 as much higher. The largest fall was 25 kJ/mol. Of 925 searches of outer waters on ions that had several, 1 ended over 25 kJ/mol above their middle one, or the lower of two. Such a stray is left out, but wouldn't be noticed in a complex with a ligand, which nearly always has only one. In 189 reactions with no outer waters, ωB97M-V/def2-QZVPPD was 2.9 kJ/mol from the main method on average (4.2% of their free energies' mean size). In 189 reactions with no outer waters, ωB97M-V by Psi4 was 0.9 kJ/mol from the main method on average (1.3% of their free energies' mean size).", "runs": "The runs below include those on rival forms, whose warnings needn't apply to the forms that are used."}, "results": [{"model": "with 12 outer waters", "equation": "[Zn(H₂O)₆]²⁺ + C₃H₆NO₂⁻ ⇌ [Zn(C₃H₆NO₂)(H₂O)₄]⁺ + 2 H₂O", "known_error": "Against 553 binding constants that were measured, or follow from measured constants, ωB97M-V's values with 12 outer waters were 2.5 powers of ten off on average (50% of their mean size), with a mean error of +1.8. The other methods' average misses were: PBE0-D3(BJ) 3.3, r²SCAN-D4 2.9, CCSD(T) 2.5 (on 131). Between like-charged cases that differ only in the ion or the ligand, the 2741 changes were off by 67% of their measured mean size, and 92% of the 1754 of a power of ten or more had the right sign. Within one oxidation state, the 2708 changes were off by 67% of their measured mean size, and 92% of the 1736 of a power of ten or more had the right sign. The check of ωB97M-V, whose marks were 2 powers of ten, 50% and 85%, was missed. For the 172 with a ligand that we class, like this one, as binding by two donors, the mean error was +2.3, with a standard deviation of 1.8. For the 137 with this case's charges, the mean error was +1.3, with a standard deviation of 2.0. For the 45 with this ion, the mean error was +2.7, with a standard deviation of 2.1. Too few have this ligand to give an error for those.", "scatter": "Independent searches of one solute's outer waters scatter by about 6 kJ/mol, which here is a standard deviation of about 1.3 in the value.", "log₁₀ K of binding": {"ωB97M-V": 5.9, "PBE0-D3(BJ)": 7.0, "r²SCAN-D4": 5.4, "CCSD(T)": 6.9}, "agreement": "The 4 methods agree in sign, and span 1.6, or 27% of ωB97M-V's value. They share the structures and the model of the water, whose errors aren't in that spread."}, {"model": "with no outer waters", "equation": "[Zn(H₂O)₆]²⁺ + C₃H₆NO₂⁻ ⇌ [Zn(C₃H₆NO₂)(H₂O)₄]⁺ + 2 H₂O", "known_error": "Against 553 binding constants that were measured, or follow from measured constants, ωB97M-V's values with no outer waters were 9.3 powers of ten off on average (185% of their mean size), with a mean error of +9.3. The other methods' average misses were: PBE0-D3(BJ) 10.0, r²SCAN-D4 10.1, LC-ωPBE-D3(BJ) 10.4, CCSD(T) 9.1 (on 188). Between like-charged cases that differ only in the ion or the ligand, the 2741 changes were off by 121% of their measured mean size, and 93% of the 1754 of a power of ten or more had the right sign. Within one oxidation state, the 2708 changes were off by 120% of their measured mean size, and 93% of the 1736 of a power of ten or more had the right sign. The check of ωB97M-V, whose marks were 2 powers of ten, 50% and 85%, was missed. For the 172 with a ligand that we class, like this one, as binding by two donors, the mean error was +9.8, with a standard deviation of 4.6. For the 137 with this case's charges, the mean error was +7.7, with a standard deviation of 4.2. For the 45 with this ion, the mean error was +8.0, with a standard deviation of 5.3. Too few have this ligand to give an error for those.", "log₁₀ K of binding": {"ωB97M-V": 12.6, "PBE0-D3(BJ)": 13.2, "r²SCAN-D4": 12.5, "LC-ωPBE-D3(BJ)": 14.0, "CCSD(T)": 13.5}, "agreement": "The 5 methods agree in sign, and span 1.5, or 12% of ωB97M-V's value. They share the structures and the model of the water, whose errors aren't in that spread.", "in_another_continuum": {"ωB97M-V in C-PCM": 16.6}, "repeats": {"ωB97M-V": 12.56, "ωB97M-V/def2-QZVPPD": 12.31, "ωB97M-V by Psi4": 12.26}}], "free_energy's_parts_kJ_per_mol": {"ωB97M-V energy in a vacuum": -796.5, "ωB97M-V SMD solvation": 729.1, "B3LYP-D4 nuclear motion, with spin and symmetry": -4.3, "total with no outer waters": -71.7, "ωB97M-V change to the model with outer waters": 37.8, "total with 12 outer waters": -34.0}, "species": [{"species": "[Zn(H₂O)₆]²⁺", "spin": "singlet", "coordination_number": 6, "shape": "octahedral", "bonds_to_the_centre": [{"donor": "H₂O", "B3LYP-D4_lengths_Å": [2.12, 2.12, 2.121, 2.125, 2.128, 2.128], "ωB97M-V_bond_orders": [0.11, 0.11, 0.11, 0.11, 0.11, 0.11]}], "ωB97M-V_charges_e": {"Zn": 1.58, "H₂O, on average": 0.07}, "most_positive_proton": {"on": "O", "ωB97M-V_charge_e": 0.436, "B3LYP-D4_bond_length_Å": 0.971}, "ωB97M-V_levels_eV": {"highest filled": -12.048, "lowest empty": 0.319}, "ωB97M-V_dipole_D": 6.14, "ωB97M-V_SMD_solvation_energy_kJ_per_mol": -912.2, "CCSD_T1_diagnostic": 0.0096, "B3LYP-D4_zero_point_energy_kJ_per_mol": 382.4, "B3LYP-D4_symmetric_stretch_of_the_bonds_to_the_centre_cm⁻¹": 347, "symmetry_number": 24, "searched": {"relaxations by the learned potential": 264, "constitutions ranked by DFT": 9, "forms that DFT began to relax": 6}, "other_forms": [{"form": "[Zn(H₂O)₅]²⁺", "spin": "singlet", "shape": "trigonal bipyramidal", "donors": {"H₂O": 5}, "free_energy_above_it_with_no_outer_waters_kJ_per_mol": {"ωB97M-V": 15.4, "PBE0-D3(BJ)": 12.4, "r²SCAN-D4": 18.5, "LC-ωPBE-D3(BJ)": 10.0}}], "its_clusters_with_outer_waters": [{"hydrogen_bonds_given_to_the_outer_waters": 12, "hydrogen_bonds_taken_from_them": 5, "ωB97M-V_charge_on_them_e": 0.56, "B3LYP-D4_bonds_to_the_centre_Å": {"H₂O": [2.102, 2.126, 2.15, 2.161, 2.169, 2.171]}, "ωB97M-V_chemical_potential_less_that_with_no_outer_waters_kJ_per_mol": -14.2}, {"hydrogen_bonds_given_to_the_outer_waters": 12, "hydrogen_bonds_taken_from_them": 5, "ωB97M-V_charge_on_them_e": 0.54, "B3LYP-D4_bonds_to_the_centre_Å": {"H₂O": [2.125, 2.137, 2.139, 2.141, 2.162, 2.184]}, "ωB97M-V_chemical_potential_less_that_with_no_outer_waters_kJ_per_mol": -15.3}, {"hydrogen_bonds_given_to_the_outer_waters": 11, "hydrogen_bonds_taken_from_them": 4, "ωB97M-V_charge_on_them_e": 0.56, "B3LYP-D4_bonds_to_the_centre_Å": {"H₂O": [2.119, 2.123, 2.126, 2.138, 2.162, 2.198]}, "ωB97M-V_chemical_potential_less_that_with_no_outer_waters_kJ_per_mol": -17.9}]}, {"species": "C₃H₆NO₂⁻", "spin": "singlet", "most_positive_proton": {"on": "N", "ωB97M-V_charge_e": 0.297, "B3LYP-D4_bond_length_Å": 1.021}, "ωB97M-V_most_negative_donor's_charge_e": -0.79, "ωB97M-V_levels_eV": {"highest filled": -9.236, "lowest empty": 1.227}, "ωB97M-V_dipole_D": 9.16, "ωB97M-V_SMD_solvation_energy_kJ_per_mol": -305.6, "CCSD_T1_diagnostic": 0.0149, "B3LYP-D4_zero_point_energy_kJ_per_mol": 248.9, "symmetry_number": 1, "searched": {"relaxations by the learned potential": 176, "constitutions ranked by DFT": 1, "forms that DFT began to relax": 5}, "its_clusters_with_outer_waters": [{"hydrogen_bonds_given_to_the_outer_waters": 0, "hydrogen_bonds_taken_from_them": 6, "ωB97M-V_charge_on_them_e": -0.46, "ωB97M-V_chemical_potential_less_that_with_no_outer_waters_kJ_per_mol": -20.6}, {"hydrogen_bonds_given_to_the_outer_waters": 0, "hydrogen_bonds_taken_from_them": 6, "ωB97M-V_charge_on_them_e": -0.46, "ωB97M-V_chemical_potential_less_that_with_no_outer_waters_kJ_per_mol": -15.7}, {"hydrogen_bonds_given_to_the_outer_waters": 0, "hydrogen_bonds_taken_from_them": 6, "ωB97M-V_charge_on_them_e": -0.47, "ωB97M-V_chemical_potential_less_that_with_no_outer_waters_kJ_per_mol": -18.3}]}, {"species": "[Zn(C₃H₆NO₂)(H₂O)₄]⁺", "spin": "singlet", "coordination_number": 6, "shape": "octahedral", "opposite_each_other": ["H₂O and H₂O", "H₂O and amine N of C₃H₆NO₂", "H₂O and carboxyl O of C₃H₆NO₂"], "bonds_to_the_centre": [{"donor": "carboxyl O of C₃H₆NO₂", "B3LYP-D4_lengths_Å": [2.046], "ωB97M-V_bond_orders": [0.14]}, {"donor": "amine N of C₃H₆NO₂", "B3LYP-D4_lengths_Å": [2.086], "ωB97M-V_bond_orders": [0.17]}, {"donor": "H₂O", "B3LYP-D4_lengths_Å": [2.16, 2.185, 2.192, 2.197], "ωB97M-V_bond_orders": [0.1, 0.1, 0.09, 0.09]}], "ωB97M-V_charges_e": {"Zn": 1.55, "C₃H₆NO₂": -0.79, "H₂O, on average": 0.06}, "most_positive_proton": {"on": "O", "ωB97M-V_charge_e": 0.431, "B3LYP-D4_bond_length_Å": 0.971}, "ωB97M-V_levels_eV": {"highest filled": -9.901, "lowest empty": 0.44}, "ωB97M-V_dipole_D": 19.63, "ωB97M-V_SMD_solvation_energy_kJ_per_mol": -427.0, "CCSD_T1_diagnostic": 0.0121, "B3LYP-D4_zero_point_energy_kJ_per_mol": 513.4, "symmetry_number": 1, "searched": {"relaxations by the learned potential": 220, "constitutions ranked by DFT": 32, "forms that DFT began to relax": 9}, "other_forms": [{"form": "[Zn(C₃H₆NO₂)(H₂O)₃]⁺", "spin": "singlet", "shape": "trigonal bipyramidal", "donors": {"amine N of C₃H₆NO₂": 1, "carboxyl O of C₃H₆NO₂": 1, "H₂O": 3}, "free_energy_above_it_with_no_outer_waters_kJ_per_mol": {"ωB97M-V": 7.3, "PBE0-D3(BJ)": 3.4, "r²SCAN-D4": 9.3, "LC-ωPBE-D3(BJ)": 1.7}}, {"form": "[Zn(C₃H₆NO₂)(H₂O)₅]⁺", "spin": "singlet", "shape": "octahedral", "donors": {"amine N of C₃H₆NO₂": 1, "H₂O": 5}, "free_energy_above_it_with_no_outer_waters_kJ_per_mol": {"ωB97M-V": 30.7, "PBE0-D3(BJ)": 27.2, "r²SCAN-D4": 25.9, "LC-ωPBE-D3(BJ)": 34.9}}], "B3LYP-D4_harmonic_wavenumbers_cm⁻¹": "33 35 48 72 79 88 100 112 122 128 130 134 140 148 188 202 215 248 264 292 310 353 383 394 400 410 420 480 506 514 528 540 597 617 725 872 896 978 1003 1084 1109 1154 1273 1310 1345 1403 1409 1433 1468 1572 1578 1582 1583 1584 1590 3035 3050 3106 3117 3471 3540 3752 3754 3754 3755 3828 3830 3831 3832", "B3LYP-D4_atoms_Å": "Zn 0.000 0.000 0.000; N -1.710 0.747 -0.932; C -1.507 2.100 -1.498; C -0.357 2.141 -2.502; C 1.057 2.061 -1.927; O 1.263 1.345 -0.882; O 1.973 2.681 -2.507; H -2.013 0.110 -1.675; H -2.479 0.770 -0.257; H -1.312 2.789 -0.662; H -2.427 2.442 -1.999; H -0.465 1.307 -3.219; H -0.428 3.065 -3.093; O -1.050 -1.503 1.189; O -0.321 1.281 1.755; O 1.760 -0.846 0.924; O 0.319 -1.524 -1.543; H 0.873 -2.267 -1.253; H -1.181 -2.338 0.712; H 0.156 0.989 2.549; H 1.650 -1.093 1.856; H -0.490 -1.930 -1.892; H -0.010 2.187 1.595; H -1.938 -1.232 1.475; H 2.515 -0.235 0.907", "its_clusters_with_outer_waters": [{"hydrogen_bonds_given_to_the_outer_waters": 10, "hydrogen_bonds_taken_from_them": 5, "ωB97M-V_charge_on_them_e": 0.24, "B3LYP-D4_bonds_to_the_centre_Å": {"amine N of C₃H₆NO₂": [2.095], "carboxyl O of C₃H₆NO₂": [2.098], "H₂O": [2.165, 2.195, 2.199, 2.207]}, "ωB97M-V_chemical_potential_less_that_with_no_outer_waters_kJ_per_mol": -14.4}], "the_first_cluster's_B3LYP-D4_atoms_Å": "Zn 0.000 0.000 0.000; N -1.866 0.726 -0.615; C -1.866 2.124 -1.092; C -0.909 2.342 -2.265; C 0.568 2.356 -1.905; O 1.020 1.452 -1.120; O 1.308 3.247 -2.387; H -2.214 0.120 -1.363; H -2.549 0.633 0.142; H -1.593 2.776 -0.249; H -2.880 2.412 -1.413; H -1.062 1.544 -3.014; H -1.152 3.293 -2.757; O -0.800 -1.680 1.186; O 0.015 1.234 1.779; O 1.946 -0.790 0.638; O 0.133 -1.440 -1.657; H 0.541 -2.255 -1.308; H -0.248 -2.454 0.942; H 0.720 0.913 2.392; H 2.111 -0.534 1.578; H -0.788 -1.709 -1.910; H 0.249 2.183 1.588; H -1.727 -1.898 0.886; H 2.666 -0.365 0.108; O 2.055 0.101 3.207; H 2.792 0.633 3.542; H 1.783 -0.506 3.948; O 1.188 -3.353 0.198; H 1.739 -2.571 0.432; H 1.688 -4.139 0.464; O 2.852 4.124 -0.318; H 3.560 3.494 -0.115; H 2.424 3.771 -1.138; O -1.291 -1.722 3.877; H -1.894 -2.458 4.059; H -1.084 -1.777 2.909; O -4.171 0.248 1.469; H -5.062 0.408 1.813; H -3.544 0.490 2.203; O -3.325 -2.124 0.428; H -3.750 -1.318 0.815; H -3.732 -2.905 0.870; O -2.281 0.845 3.313; H -2.039 -0.039 3.664; H -1.504 1.082 2.756; O 1.120 -1.541 5.128; H 1.556 -2.407 5.138; H 0.228 -1.703 4.730; O 0.655 3.805 1.308; H 0.808 4.300 2.127; H 1.482 3.923 0.775; O -2.478 -2.020 -2.164; H -2.704 -2.815 -2.669; H -2.874 -2.146 -1.267; O 3.567 0.619 -1.034; H 4.171 1.243 -0.604; H 2.710 1.108 -1.139; O -4.411 -4.363 1.623; H -3.728 -5.006 1.871; H -4.874 -4.170 2.454"}], "run_times": ["a search by a learned potential (OrbMol-v2, with a cheap continuum), with single points by B3LYP-D4 in C-PCM water in PySCF, 3 runs (3 to 22 atoms): 18 to 226 s each on 8 vCPUs (AMD EPYC).", "relaxation of the likeliest forms by B3LYP-D4 in C-PCM water, in PySCF, 3 runs (19 to 28 atoms): 237 to 904 s each on 8 vCPUs (AMD EPYC).", "a search by a learned potential (OrbMol-v2, with a cheap continuum), with single points and forces by B3LYP-D4 in C-PCM water in PySCF (19 atoms): 164 s on 8 vCPUs (AMD EPYC).", "relaxation of the likeliest forms by B3LYP-D4 in C-PCM water, in PySCF, 2 runs (3 to 12 atoms): 17 to 199 s each on 4 vCPUs (AMD EPYC).", "vibrations by B3LYP-D4 in C-PCM water, in PySCF, 2 runs (3 to 12 atoms): 5 to 190 s each on 4 vCPUs (AMD EPYC).", "def2-TZVPD single points in PySCF, in four functionals in SMD water, and in ωB97M-V also in C-PCM and a vacuum, 11 runs (3 to 25 atoms): 11 to 966 s each on 4 vCPUs (AMD EPYC).", "vibrations by B3LYP-D4 in C-PCM water, in PySCF, 6 runs (16 to 28 atoms): 155 to 1,271 s each on 16 vCPUs (AMD EPYC).", "a search of outer waters by a learned potential (OrbMol-v2, with a cheap continuum), 7 runs (48 to 61 atoms): 503 to 1,167 s each on 32 vCPUs (AMD EPYC, Intel Xeon).", "relaxation with outer waters by B3LYP-D4 in C-PCM water, in PySCF, 7 runs (48 to 61 atoms): 413 to 941 s each on 16 vCPUs (AMD EPYC).", "vibrations with outer waters by B3LYP-D4 in C-PCM water, in PySCF, 12 runs (48 to 61 atoms): 1,725 to 2,658 s each on 32 vCPUs (AMD EPYC, Intel Xeon).", "def2-TZVPD single points in PySCF, in three functionals in SMD water, 6 runs (48 to 55 atoms): 660 to 1,275 s each on 16 vCPUs (AMD EPYC, Intel Xeon).", "a search by a learned potential (OrbMol-v2, with a cheap continuum), with single points and forces by B3LYP-D4 in C-PCM water in PySCF (28 atoms): 538 s on 16 vCPUs (AMD EPYC).", "def2-TZVPD single points in PySCF, in four functionals in SMD water, and in ωB97M-V also in C-PCM and a vacuum, 2 runs (28 atoms): 515 to 560 s each on 8 vCPUs (AMD EPYC).", "def2-TZVPD single points in PySCF, in three functionals in SMD water (61 atoms): 948 s on 32 vCPUs (AMD EPYC).", "ωB97M-V/def2-QZVPPD single point in SMD water, in PySCF (19 atoms): 164 s on 8 vCPUs (AMD EPYC).", "ωB97M-V/def2-QZVPPD single point in SMD water, in PySCF, 2 runs (3 to 12 atoms): 8 to 114 s each on 4 vCPUs (AMD EPYC).", "ωB97M-V/def2-QZVPPD single point in SMD water, in PySCF (25 atoms): 385 s on 16 vCPUs (AMD EPYC)."]}